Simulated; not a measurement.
{"formula": "ZrPdAgIn", "space_group": "F-43m", "property": "optical response and colour of a metal", "method": {"name": "r²SCAN", "program": "dft", "known_error": "In our tests on 21 metals, its reflectance near 633 nm missed the measured one by 4 percentage points in the median, but by 19 to 28 in copper, TiN and AuAl₂, and in an earlier test by 38 in VN."}, "notes": ["The spectrum is that of independent particles, without local fields or spin–orbit coupling. The free electrons' damping isn't calculated, but taken as 0.1 eV. The transitions between bands are smeared by 0.1 eV, and their lifetimes, which would smooth peaks and dips, are left out.", "A reflectance is a flat surface's at normal incidence, and the colour is that of its mirror reflection in daylight. They and ε are means over polarisations. The film is free-standing and has that mean ε, and the sunlight is AM1.5G. The sphere is far smaller than the wavelength, and a value for a range is a mean over photon energy. The dip is the lowest clear local minimum from 390 to 750 nm, and its place is only rough.", "r²SCAN puts the filled d bands of Ag too high, so any transitions from them begin too low, in a true metal by some tenths of an eV.", "The lowest plasmon is taken as the first energy at which ε₁ rises through zero with an ε₂ under 2, or under 5 if that zero is sharp. The strongest peak of energy loss can lie far higher. Over 8 eV ε₁ often grazes zero, so the plasmon can be many eV wide, and another zero could have counted. Its energy hasn't been tested against measurement."], "values": {"unscreened_plasma_energy_of_free_electrons_eV": 3.86, "lowest_plasmon_eV": 12.7, "interband_onset_eV": 0.33, "reflectance_percent": {"450 nm": 37, "550 nm": 40, "633 nm": 43, "650 nm": 46}, "permittivity_at_633_nm": {"ε1": 1.3, "ε2": 12}, "dip_in_reflectance": {"wavelength_nm": 440, "reflectance_percent": 36}, "interband_ε2": {"0.5 eV": 18, "0.75 eV": 25, "1 eV": 31, "1.25 eV": 27, "1.5 eV": 22, "2 eV": 11, "3 eV": 11, "5 eV": 12}, "colour_CIELAB": {"L*": 70, "a*": -2, "b*": 3, "C*": 4}, "sunlight_absorbed_by_an_opaque_piece_percent": 50, "daylight_through_a_10_nm_film_percent": 35, "absorption_of_a_small_sphere_in_water_um2_per_um3": {"400 to 700 nm": 14, "700 to 1350 nm": 5.8}, "mean_interband_ε2_from_800_to_2500_nm": 26}, "structure": {"cell": {"a": 6.661}, "sites": [["Zr", "4a", 0, 0, 0], ["Pd", "4c", 0.25, 0.25, 0.25], ["Ag", "4d", 0.75, 0.75, 0.75], ["In", "4b", 0.5, 0.5, 0.5]], "relaxed_in": "r²SCAN", "starting_structure": "a calculated one from the Alexandria database"}, "ground_state": {"method": "r²SCAN", "program": "dft", "energy_above_hull_meV_per_atom": 38, "magnetic_order": "none"}, "notes_on_the_results": {"notes": ["The mean ε₁ first rises through zero at 0.63 eV, but with an ε₂ of 30 that is too damped to count as a plasmon. The lowest zero that is sharp, or has little loss, is the plasmon at 12.70 eV.", "Up to 8 eV, the mean ε₂ of the transitions between bands has local peaks of 31 at 1.0 eV and 17 at 3.4 eV. It first reaches 1 at 0.33 eV. A clear window, in which it stays under 1 just above the plasmon, is looked for only where the plasmon lies under 5 eV.", "Between 0.5 and 5 eV, a small sphere of it in water absorbs with its most prominent peak at 2.64 eV, where its cross-section for each volume is 17 μm² per μm³ and ε is 4.3 + 11i. By 5 eV that cross-section has risen further, to 43. The sphere's plasmon needs ε₁ near −3.5 and a small ε₂."]}, "run_times": {"this_property": ["r²SCAN single point with independent-particle optics (4 atoms, 9×9×9 k-mesh, 65 bands, k·p interpolation between the k-points): 24 s on 4 vCPUs (AMD EPYC)."]}}